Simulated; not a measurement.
{"subject": "Diffusion of one Zn adatom on monolayer MoS₂", "series": ["Adatoms on monolayer MoS₂, in which the adatom changes", "Zn adatoms on free-standing monolayers, in which the monolayer changes"], "substrate": "The cell has Mo₁₆S₃₂ and one adatom, in 12.69 × 12.69 Å at 60°, and is 18.6 Å high. The sheet is free-standing, with no atom held, and its unstrained r²SCAN+rVV10 lattice constant is 3.172 Å. The clean slab was relaxed in each semilocal method, also from one random shake, which found nothing lower by over 0.02 eV.", "method": {"r²SCAN+rVV10": "Plane-wave PAW in the DFT code, with a cutoff of 450 eV (the middle of a smooth one), 2 × 2 k-points centred on Γ, Gaussian smearing of 0.01 eV extrapolated to zero, and a dipole correction. Spin is collinear, with a free moment. Each site and saddle is converged to 0.03 eV/Å on DFT's own forces, and each saddle's DFT curvature along its path is negative or nearly zero, unless a doubt says otherwise. Forces had an SCF tolerance of 1e-6 eV an atom, which is looser than the default. Each energy had the default, and the program's search for lower electronic states.", "rev-vdW-DF2": "Converged in the same way at its own lattice constant (-0.1%), with a cutoff of 420 eV. Its points began at r²SCAN+rVV10's, and it had no search of its own for other sites or paths.", "PBEsol": "Converged in the same way at its own lattice constant (-1.0%), with a cutoff of 420 eV. Its points began at r²SCAN+rVV10's, and it had no search of its own for other sites or paths.", "HSE06+D3(BJ)": "Single points on r²SCAN+rVV10's structures, at 420 eV, with the search for lower electronic states. D3 has its published weights, under which its coefficients can jump along a path, so the barriers are HSE06's without it. Only each route's highest saddle was repeated.", "search": "The learned potential PET-MAD-S v1.6.0 and then PET-OMat-S v1.0.0, corrected to this case's 13 r²SCAN+rVV10 points, proposed the structures. From 6 unlike places it found 2 sites and traced 1 path between sites. Exchange with the surface's atoms isn't covered. Every energy here is DFT's, but which sites a saddle joins, and the stability of each point in other directions, rest on that corrected potential.", "left_out": "The energies have no zero-point or thermal part, and no spin–orbit coupling. The cell is neutral, and the surface has no defects but those named."}, "known_errors": ["Against 87 measured barriers on flat faces, mostly of metals, r²SCAN+rVV10's median error is 26% (0.08 eV), more often too high than too low, which misses our mark of 20%. Between cases that share an adatom or a substrate and differ by over 0.1 eV, it has the right order in 169 of 186 pairs, with a mean error of 47% of the mean difference. The measurements have errors too, and those of different laboratories sometimes differ severalfold. Only 9 of them aren't on metals (Ge(001), Si(001), TiO2(110), graphene), and there the median error is 31% (0.09 eV), or 26% in PBEsol.", "Against 26 measured adsorption energies of metal atoms, nearly all on metals, r²SCAN+rVV10's median error is 26% (0.53 eV; always guessing the measured median gives 15%), and it binds too strongly in 21. That misses our mark of 10%.", "A harder search from other starts, begun on another potential, was made for 10 random cases of this sort. It changed 1 of 8 barriers by over 0.03 eV (+0.03 eV), and 1 more had a value in only one of the searches. Rearranged structures are only met by chance, and it met one over 0.1 eV below the usual search's lowest in none of those cases. In one its lowest site was 0.4 eV (15%) higher.", "In 5 random cases on sheets, a wider cell changed barriers by a mean of 0.01 eV (2% of their mean size) and at most 0.02 eV, and adsorption energies by a mean of 0.03 eV (1% of their mean size) and at most 0.08 eV. In 1 case the larger cell gave no barrier."], "meanings": "An adsorption energy is from the clean slab and the free atom, and is negative where the atom binds. A barrier for hopping is the highest saddle on the lowest route that was found from the adatom's lowest site to a copy of it, less that site's energy. A structure counts as rearranged, and not as a site, if an atom of the slab has left its place, or if the adatom lies over 2 Å below where it would touch the slab from above (by covalent radii).", "energies_eV": {"barrier for hopping, in the easiest direction": {"r²SCAN+rVV10": 0.019, "rev-vdW-DF2": 0.01, "PBEsol": 0.036, "HSE06": 0.0}, "adsorption energy": {"r²SCAN+rVV10": -0.192, "rev-vdW-DF2": -0.163, "PBEsol": -0.158, "HSE06+D3(BJ)": -0.418}}, "agreement_between_methods": ["The barrier for hopping spans 0.036 eV among these 4 methods, or 222% of their mean size.", "The adsorption energy spans 0.260 eV among these 4 methods, or 112% of their mean size.", "They agree on the sign of each energy that more than one of them gives."], "beyond_DFT": "RPA single points on r²SCAN+rVV10's structures put the easiest hop's saddle -0.00 eV from the site. They take PBEsol's orbitals without spin, a cutoff of 570 eV, a screening cutoff of 300 eV and the same k-mesh, and their convergence in those wasn't tested.", "rates_per_second": {"about": "At 25, 100, 250 and 400 °C, for crossing one copy of that saddle from the site that its barrier counts from, by transition-state theory with no tunnelling or recrossing. Every method takes r²SCAN+rVV10's prefactors, which treat the adatom alone, on a held slab, as a quantum harmonic oscillator. The prefactors haven't been checked against measurements, and an error of 0.1 eV in a barrier changes a rate 49-fold at 25 °C and 5.6-fold at 400 °C.", "hopping, in the easiest direction": {"prefactor": "7.3e11, 7.3e11, 7.3e11, 7.3e11 (from vibrations of 0.7, 0.8 and 1.0 THz at the site, and 0.8 and 1.0 THz across the saddle)", "note": "The barrier is under 3 kT from 25 °C in r²SCAN+rVV10, rev-vdW-DF2, PBEsol and HSE06. The motion is then no longer by separate hops, and the rate is only a scale.", "r²SCAN+rVV10": "3.5e11, 4.0e11, 4.8e11, 5.2e11", "rev-vdW-DF2": "4.9e11, 5.3e11, 5.8e11, 6.1e11", "PBEsol": "1.8e11, 2.4e11, 3.3e11, 3.9e11", "HSE06": "7.3e11, 7.3e11, 7.3e11, 7.3e11", "fastest_over_slowest": "4.1, 3.1, 2.2, 1.9"}}, "routes_in_r²SCAN+rVV10": {"barrier for hopping, in the easiest direction": "Routes of this height span the whole plane. On the corrected potential one of them has 2 moves, of 1.8 and 1.8 Å, and advances by (3.2, 0.0) Å."}, "sites_and_saddles_in_r²SCAN+rVV10": {"lowest site": {"place": "the site above Mo", "nearest_neighbours_A": "2 S at 3.22, 1 S at 3.23, 1 Mo at 4.20", "height_over_the_clean_slab's_outermost_atom_A": 2.65, "most_displaced_atom_of_the_slab": "Mo, by 0.01 Å", "adatom's_Bader_charge_e": 0.1, "adatom's_Hirshfeld_moment_muB": 0.0, "highest_filled_and_lowest_empty_level_at_the_sampled_k_points_from_the_vacuum_eV": {"r²SCAN+rVV10": [-5.8, -4.22], "HSE06+D3(BJ)": [-5.88, -4.0]}, "atoms_around_the_adatom_A": "Zn 0.00 0.00 0.00; S -1.57 0.92 -2.65; S 0.02 -1.84 -2.65; S 1.61 0.92 -2.65; Mo 0.02 0.00 -4.20; S -3.16 -1.83 -2.65; S 0.02 3.67 -2.65; S 3.19 -1.83 -2.65"}, "saddle of the hop": {"energy_over_the_lowest_site_eV": 0.019, "place": "0.7 Å from a hexagon's centre", "nearest_neighbours_A": "1 S at 3.23, 1 S at 3.24, 1 S at 3.74, 1 S at 4.10", "height_over_the_clean_slab's_outermost_atom_A": 2.8, "most_displaced_atom_of_the_slab": "Mo, by 0.01 Å", "adatom's_Bader_charge_e": 0.09, "adatom's_Hirshfeld_moment_muB": 0.0, "highest_filled_and_lowest_empty_level_at_the_sampled_k_points_from_the_vacuum_eV": {"r²SCAN+rVV10": [-5.84, -4.21], "HSE06+D3(BJ)": [-5.93, -4.0]}, "adatom's_rough_share_of_the_motion_along_the_path": 0.98, "atoms_around_the_adatom_A": "Zn 0.00 0.00 0.00; S -0.56 1.50 -2.80; S 1.03 -1.26 -2.80; S -2.15 -1.25 -2.79; S 2.61 1.50 -2.79; Mo 1.02 0.58 -4.35"}, "other site 1": {"energy_over_the_lowest_site_eV": 0.011, "place": "a hexagon's centre", "nearest_neighbours_A": "1 S at 3.24, 2 S at 3.25", "height_over_the_clean_slab's_outermost_atom_A": 2.68, "most_displaced_atom_of_the_slab": "S, by 0.01 Å", "adatom's_Bader_charge_e": 0.1, "adatom's_Hirshfeld_moment_muB": 0.0, "highest_filled_and_lowest_empty_level_at_the_sampled_k_points_from_the_vacuum_eV": {"r²SCAN+rVV10": [-5.79, -4.2]}, "atoms_around_the_adatom_A": "Zn 0.00 0.00 0.00; S 1.59 -0.92 -2.68; S -1.60 -0.92 -2.68; S -0.01 1.85 -2.68; S -0.01 -3.66 -2.68; S 3.17 1.84 -2.68; S -3.18 1.84 -2.68"}}, "clean_surface": {"band_edges_on_a_Γ_centred_3x3_mesh_from_the_vacuum_eV": {"r²SCAN+rVV10": [-6.16, -4.39], "HSE06+D3(BJ)": [-6.38, -4.23]}, "the_same_at_the_k_points_of_the_adatom's_runs,_which_can_miss_the_edges": {"r²SCAN+rVV10": [-6.16, -4.21], "HSE06+D3(BJ)": [-6.42, -4.01]}}, "free_atom": {"moment_muB": {"r²SCAN+rVV10": 0.0, "rev-vdW-DF2": 0.0, "PBEsol": 0.0, "HSE06+D3(BJ)": 0.0}}, "run_times": ["r²SCAN+rVV10 scan of a sheet's lattice constant in the DFT code (3 atoms): 13 s on 8 vCPUs (AMD EPYC).", "r²SCAN+rVV10 relaxation of a clean slab (48 atoms): 111 s on 16 vCPUs (AMD EPYC).", "search for sites and paths on the learned potential PET-MAD-S v1.6.0 (49 atoms): 56 s on 8 vCPUs (Intel Xeon).", "r²SCAN+rVV10 single points that steer the search in the DFT code, 4 runs (49 atoms): 51 to 108 s each on 16 vCPUs (AMD EPYC, AMD EPYC 9755, Intel Xeon).", "search for sites and paths on the learned potential PET-OMat-S v1.0.0, corrected to the DFT points so far, 3 runs (49 atoms): 57 to 123 s each on 8 vCPUs (AMD EPYC).", "r²SCAN+rVV10 points that settle a minimum, and its search for lower states, in the DFT code, 2 runs (49 atoms): 252 to 303 s each on 16 vCPUs (Intel Xeon, Intel Xeon 6975P-C).", "r²SCAN+rVV10 points that settle a saddle, and its search for lower states, in the DFT code (49 atoms): 339 s on 16 vCPUs (Intel Xeon 6975P-C).", "r²SCAN+rVV10 single point of a clean slab, with the search for lower states, in the DFT code (48 atoms): 105 s on 16 vCPUs (AMD EPYC).", "r²SCAN+rVV10 states of a free atom in the DFT code (1 atoms): 23 s on 8 vCPUs (AMD EPYC).", "r²SCAN+rVV10 single point of a clean slab, for its band edges, in the DFT code (48 atoms): 6 s on one H200.", "r²SCAN+rVV10 single points for the adatom's vibrations in the DFT code, 2 runs (49 atoms): 63 to 102 s each on 16 vCPUs (Intel Xeon, Intel Xeon Platinum 8488C).", "rev-vdW-DF2 scan of a sheet's lattice constant in the DFT code (3 atoms): 16 s on 8 vCPUs (AMD EPYC).", "rev-vdW-DF2 relaxation of a clean slab, 2 runs (48 atoms): 12 to 43 s each on 16 vCPUs (AMD EPYC).", "rev-vdW-DF2 single point of a clean slab, with the search for lower states, in the DFT code (48 atoms): 37 s on 16 vCPUs (AMD EPYC).", "rev-vdW-DF2 states of a free atom in the DFT code (1 atoms): 14 s on 8 vCPUs (AMD EPYC).", "rev-vdW-DF2 points that settle a minimum, and its search for lower states, in the DFT code, 2 runs (49 atoms): 114 to 347 s each on 16 vCPUs (Intel Xeon).", "rev-vdW-DF2 points that settle a saddle, and its search for lower states, in the DFT code (49 atoms): 110 s on 16 vCPUs (Intel Xeon 6975P-C).", "PBEsol scan of a sheet's lattice constant in the DFT code (3 atoms): 12 s on 8 vCPUs (AMD EPYC).", "PBEsol relaxation of a clean slab, 2 runs (48 atoms): 7 to 41 s each on 16 vCPUs (AMD EPYC).", "PBEsol single point of a clean slab, with the search for lower states, in the DFT code (48 atoms): 29 s on 16 vCPUs (AMD EPYC).", "PBEsol states of a free atom in the DFT code (1 atoms): 11 s on 8 vCPUs (AMD EPYC).", "PBEsol points that settle a minimum, and its search for lower states, in the DFT code, 2 runs (49 atoms): 55 to 60 s each on 16 vCPUs (AMD EPYC).", "PBEsol points that settle a saddle, and its search for lower states, in the DFT code (49 atoms): 143 s on 16 vCPUs (Intel Xeon).", "HSE06+D3(BJ) single point of a clean slab, with the search for lower states, in the DFT code (48 atoms): 26 s on one H100.", "HSE06+D3(BJ) states of a free atom in the DFT code (1 atoms): 31 s on 8 vCPUs (AMD EPYC 9755).", "HSE06+D3(BJ) single point of a clean slab, for its band edges, in the DFT code (48 atoms): 9 s on one H100.", "HSE06+D3(BJ) single points, with the search for lower states, in the DFT code (49 atoms): 1,233 s on 32 vCPUs (AMD EPYC 9755).", "RPA single points on PBEsol's orbitals in the DFT code (49 atoms): 4,249 s on one H100."]}